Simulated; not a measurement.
{"formula": "SrMg5Ir2", "space_group": "Immm", "property": "orbital make-up of the electronic states", "method": {"name": "r²SCAN, with Löwdin's projections of the states", "program": "our DFT code", "known_error": "In our tests on 61 crystals, our DFT code and VASP agreed within 0.05 eV on a centre and 1 point on a share nine times in ten, but another choice of orbitals often changes a share by 10 to 60% of itself, and typically moves a centre by 0.1 eV, or by 0.3 for an early metal's d and 0.7 for a metal's p."}, "notes": ["Our DFT code projects the states on free atoms' orbitals, made orthogonal by Löwdin's method, and our own script averages over energy, so counts and shares are approximate.", "A shell's centre is the mean energy of the middle 80% of its filled states, over all its element's atoms, and its marks are the means around their 10% and 90% points. Its count includes its share of the bonds, so a formally empty shell has one too.", "Energies are from the Fermi level, and states are counted down to −12 eV. A shell may have gaps between its marks, so its centre is a mean and needn't be a level. Weight in a distant band can pull a mark far out, and the centre too.", "Densities of states are of both spins, and are converged to about 5%, except beside narrow peaks and in dips. Those at the Fermi level are averaged over about 0.1 eV, so beside a steep edge they take in its tail.", "The empty d shell of Sr is projected on for the shares, and not for the counts.", "The d shell of Sr is wide enough to take in part of the neighbours' states, so its weight at the Fermi level can be too high.", "These states are calculated without spin–orbit coupling, which would split Ir 5d."], "caution": "Some of these results are doubtful; see the notes after them.", "values": {"filled_shells": {"Ir 5d": {"electrons_per_atom": 8.9, "centre_eV": -2.09, "lower_mark_eV": -3.0, "upper_mark_eV": -1.3}}, "states_at_the_fermi_level_per_eV_per_atom": 0.35, "mean_states_per_eV_per_atom_in_ranges_from_the_fermi_level": {"−1.5 to 0 eV": 0.46, "−0.3 to 0 eV": 0.36, "0 to 0.3 eV": 0.34, "0 to 1.5 eV": 0.46}, "shares_at_the_fermi_level_percent": {"Ir 5d": 23, "Sr 4d": 15, "the rest": 61}, "states_at_the_fermi_level_per_eV_per_atom_of_its_element": {"Sr 4d": 0.44, "Ir 5d": 0.33}}, "structure": {"cell": {"a": 4.304, "b": 8.054, "c": 10.208}, "sites": [["Sr", "2a", 0, 0, 0], ["Mg", "2d", 0.5, 0, 0.5], ["Mg", "8l", 0, 0.181, 0.3267], ["Ir", "4j", 0.5, 0, 0.2499]], "relaxed_in": "r²SCAN", "starting_structure": "a calculated one from the Alexandria database"}, "ground_state": {"method": "r²SCAN", "program": "our DFT code", "energy_above_hull_meV_per_atom": 23, "magnetic_order": "none"}, "notes_on_the_results": {"notes": ["Within 1.5 eV of the Fermi level the density of states, per eV and atom and averaged over about 0.1 eV, is highest (0.73) at −1.35 eV. Within 1.5 eV of the Fermi level it is lowest (0.32) at −0.35 eV.", "The rest of the states lies in shells that aren't named, such as most elements' outer s, or in no orbital, as between the atoms. At the Fermi level it is so large that the named shells are a poor description. Most metals' empty p shells aren't projected on, so their neighbours' counts and shares take in part of that weight."]}, "run_times": {"this_property": ["Our DFT code, r²SCAN single point with density of states, 2 runs (8 atoms, 9×9×9 k-mesh, 17×17×17 k-mesh for the density of states): 34 to 39 s each on 16 vCPUs (AMD EPYC).", "Of these, the runs added for the analysis of the shells (methods run: r²SCAN) used 9.1 vCPU-minutes.", "Of these, the runs added for the analysis of the Fermi level (methods run: r²SCAN) used 10 vCPU-minutes.", "A calculation may also rest on runs that weren't added for it."]}}